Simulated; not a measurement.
{"formula": "Fe3Co2Ni3", "space_group": "Immm", "property": "magnetocrystalline anisotropy and orbital moments", "method": {"name": "r²SCAN with spin–orbit coupling, in the projected form, by second variation, summed by tetrahedra", "program": "dft", "known_error": "On 20 ferromagnetic metals in our tests, given their measured structures and orders, it had the measured easy direction for 16 and the anisotropy constant within a factor of two for 10, but another order can reverse its sign. r²SCAN has no unique form for spins that can tilt. On 60 random magnets with small cells, in the DFT code but with smearing, older PAW data and coarser k-meshes, the spin–orbit part in its multicollinear form, which we trust less, differed from the projected form's by a median of 21%, and had the other sign for 6. In the projected form, second variation came within 10% of self-consistent runs for 56 of the 58 of those that had both."}, "notes": ["The anisotropy is for 0 K, and includes the dipolar energy. We haven't tested the orbital moments against measurements.", "An element's sites are numbered as they come in the structure.", "The remaining notes are on the crystal's structure and ground state.", "r²SCAN puts the magnetic metals Cr, Fe and Co too low in energy beside many of their compounds, so one that has been made can seem unstable, most of all where that element is among its competing phases.", "r²SCAN can give a metal moments that are too large, or that the real one lacks, and can choose the wrong order."], "caution": "Some of these results are doubtful; see the notes after them.", "structure": {"cell": {"a": 3.489, "b": 3.56, "c": 14.267}, "sites": [["Fe", "2a", 0, 0, 0], ["Fe", "4j", 0.5, 0, 0.1262], ["Co", "4i", 0, 0, 0.248], ["Ni", "2c", 0.5, 0.5, 0], ["Ni", "4j", 0.5, 0, 0.3738]], "relaxed_in": "r²SCAN", "starting_structure": "a calculated one from the Alexandria database"}, "values": {"anisotropy_constant_MJ_per_m3": 0.013, "anisotropy_energy_meV_per_magnetic_atom": 0.0009, "easy_axis": "b", "hard_axis": "a", "direction_is_clear_of_the_k_point_error": false, "spin_magnetisation_T": 1.89, "orbital_moments_μB": {"spins along b": {"Fe1": 0.056, "Fe2": 0.053, "Co": 0.076, "Ni1": 0.044, "Ni2": 0.045}, "spins along c": {"Fe1": 0.049, "Fe2": 0.051, "Co": 0.084, "Ni1": 0.046, "Ni2": 0.049}}}, "ground_state": {"method": "r²SCAN", "program": "dft", "energy_above_hull_meV_per_atom": 116, "magnetic_order": "ferromagnetic"}, "notes_on_the_results": {"notes": ["Spin–orbit coupling is added to the collinear state by second variation. In r²SCAN the spin moments within atomic spheres are Fe1 2.94, Fe2 2.95, Co 1.95, Ni1 0.80, Ni2 0.79 μB. The magnetic atoms are taken to be those of Fe1, Fe2, Co, Ni1 and Ni2.", "The easiest direction comes out as b. Spins along c cost 0.0009 meV per magnetic atom more, and along a, the hardest, 0.0122. The barrier between the first two is K = 0.0128 MJ/m³, to within about 0.0249 from the k-points and how they are summed. K is too near its error, so which direction is easier isn't settled.", "In meV per magnetic atom, the energy along c less that along b is made of +0.0156 from spin–orbit coupling in second variation with smearing, −0.0034 from removing the smearing and −0.0113 from the dipolar fields between the atoms (without a sample's shape). Half the change in each element's spin–orbit energy is Fe +0.0522, Co −0.0366, Ni −0.0010. That splits what two elements cause together equally between them, and would add up to the first part if second order were exact.", "Orbital moments are means over a site's atoms, projected on orthogonalised (Löwdin) atomic orbitals, in second variation, and positive where parallel to the atom's spin.", "The anisotropy field 2|K|/M would be 0.0170 T and the hardness 0.07, but no field, magnetic hardness or energy product is given as a value, since K's sign isn't settled.", "The elements' parts nearly cancel, so second variation may be far off a self-consistent result.", "The dipolar part is summed over the spin density of the run without spin–orbit coupling. It leaves out each atom's field on itself, taking an atom to be all the points that lie nearest to it. With touching spheres as the atoms, it would be −0.0111 meV per magnetic atom, in place of −0.0113.", "In its projected form, r²SCAN sees the spin density only along the direction that is being tested, so a tilt of the spins away from that direction has no exchange field.", "The finest k-mesh has 4,096 points. The directions' energies are summed on it by tetrahedra, which have no smearing but converge more slowly with the k-mesh. The density, the spin and orbital moments and the elements' shares have a Gaussian smearing of 0.1 eV. The PAW data and the cutoff, of 561 eV, are the defaults of the DFT code."]}, "run_times": {"this_property": ["r²SCAN single point (8 atoms, 512 k-points, spin-polarised): 43 s on 4 vCPUs (Intel Xeon).", "NumPy and SciPy, dipolar sum over the spin density: 5 s on 4 vCPUs (Intel Xeon).", "r²SCAN single point with force-theorem magnetic anisotropy, continued from the converged state, 2 runs (8 atoms, 512 k-points, spin-polarised): 1.8 min and 6.3 min (4,096-point k-mesh for the non-self-consistent bands) on 4 vCPUs (Intel Xeon).", "Together these used 36 vCPU-minutes."]}}